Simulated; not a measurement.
{"material": "C2/c Y₂SiO₅(11-1) on P6₃/mmc Ru(10-11)", "what": "A dielectric film's permittivity, and the inverse capacitance of its ideal interface, calculated in r²SCAN+rVV10", "check_against_measurements": "The interface capacitance from this method failed its check against measurements, so it is only an ideal, abrupt interface's and shouldn't be taken for a real device's. On six measured capacitors it did worse than guessing, being about 60 m²/F too low for two of amorphous Al₂O₃, for which sapphire stood in, and from 7 too low to 9 too high for the others. The permittivities were far better than guessing, but also missed the bars that were set beforehand: the static one through a few crystals with soft modes, and the electronic one narrowly.", "cell": {"method": "Both lattices are from r²SCAN+rVV10 in VASP, and the electrode is strained to fit the film. This is the pair's smallest fit, whose faces needn't be those that would grow. The learned potential PET-MAD, with D3's dispersion, relaxed 32 placings and chose the endings and how the two lie. r²SCAN+rVV10 in our DFT code then relaxed the stack to 0.01 eV/Å, within any symmetry that it nearly had, and with the electrode's last 3 Å held where that potential left it. The DFT runs have no spin. It wasn't searched for unstable modes, and nothing tests whether the two would react.", "film": {"bulk_lattice_lengths_A": [14.412, 6.704, 10.377], "atoms": 128, "thickness_between_outer_atoms_A": 21.9, "plane_at_the_interface_before_relaxing": "1 Y and 2 O"}, "electrode": {"bulk_lattice_lengths_A": [2.699, 2.699, 4.267], "atoms": 60, "thickness_between_outer_atoms_A": 8.6, "plane_at_the_interface_before_relaxing": "12 Ru", "strain_in_the_plane": "−1.3% and −2.4%"}, "shortest_distance_across": "2.03 Å, from the electrode's Ru to the film's O"}, "definitions": "The permittivity is along the film's normal. For a film of thickness t, 1/C per area is t/(ε ε₀) plus this one interface's inverse capacitance, and a capacitor's other interface adds its own. t counts from where the film would begin if all its atoms had the density of its middle, and each Å by which that plane is moved into the film adds 11.29/ε m²/F. A negative value only means that the film acts thinner than t. The added oxide thickness is the same quantity in Å of SiO₂. The electrode's imperfect screening is included. A small part of that, the Fermi level's rise within its bands, was worked out from its levels outside the program. Here t counts from 1.37 Å above the electrode's highest atom. Our DFT code's own output counts t from the input's dielectric_boundary, midway between the two sides, and lacks that small part, so it prints another value.", "with_relaxed_ions": {"method": "r²SCAN+rVV10, on 4×3 k-points with 0.15 eV of Gaussian smearing. A charged sheet over the film draws in 3×10¹² electrons per cm², and the values come from a straight line through the potential's change in the film. The ions relax in its field, at 0 K, with the film free along its normal and in shear but clamped in its plane. Constant forces cancel those that the first relaxation left.", "program": "Our DFT code (PAW, 500 eV)", "known_error": "The permittivity was a median of 4% from measurements at room temperature, on 39 crystals, but four of the five measured above 30 came out 18 to 110% too high. The inverse capacitance failed its check, and in trials on about 40 stacks a thicker film, a tighter relaxation or an electrode's finer k-mesh moved it by up to 0.8 m²/F, but for one that then fell into another structure.", "errors_from_the_lines_bend_and_any_leak_alone": {"permittivity": 0.04, "inverse_capacitance_m2_per_F": 0.04}, "static_permittivity": 11.5, "inverse_interface_capacitance_m2_per_F": -0.3, "added_oxide_thickness_A": -0.1}, "with_frozen_ions": {"method": "r²SCAN+rVV10, on 4×3 k-points with 0.15 eV of Gaussian smearing. A charged sheet over the film draws in 3×10¹² electrons per cm², and the values come from a straight line through the potential's change in the film. The ions are frozen.", "program": "Our DFT code (PAW, 500 eV)", "known_error": "The permittivity was 5% too high on average, against 36 measured crystals. This inverse capacitance wasn't compared with measurements. A k-mesh twice as fine moved it by up to 0.3 m²/F on ten electrodes. VASP repeated it within 0.5 on five of the six stacks that had a value in both codes.", "errors_from_the_lines_bend_and_any_leak_alone": {"permittivity": 0.005, "inverse_capacitance_m2_per_F": 0.05}, "electronic_permittivity": 3.34, "inverse_interface_capacitance_m2_per_F": 0.1, "added_oxide_thickness_A": 0.0}, "bulk_crystal": {"method": "The dielectric response of the film's bulk crystal in r²SCAN+rVV10, along the film's normal, at 0 K and in a fixed cell", "program": "our DFT code", "known_error": "Against measurements, the electronic value was 5% too high on average (41 crystals). The static one was a median of 5% off (43), but up to 60% too high where a mode is soft, and over three times too high in rutile.", "warnings": ["Some of these results are doubtful; see the notes after them."], "pressure_at_this_lattice_GPa": -0.3, "static_permittivity": 11.3, "electronic_permittivity": 3.33, "notes_on_the_results": {"warnings": ["The static dielectric tensor may be off by 0.1% because a polar mode is soft. Rerun with .accuracy('high') and without any SCF tolerance, then compare the two tensors."]}}, "structure": {"about": "As relaxed above. The first 128 atoms are the film's.", "cell_in_the_plane_A": [[7.948, 0.0], [-0.104, 9.545]], "symbols": "O O Y O O Y O Si O Y Y O O O Si O O Si O O O Y Y O Si O Y O O Y O O O O Y O O Y O Si O Y Y O O O Si O O Si O O O Y Y O Si O Y O O Y O O O O Y O O Y O Si O Y Y O O O Si O O Si O O O Y Y O Si O Y O O Y O O O O Y O O Y O Si O Y Y O O O Si O O Si O O O Y Y O Si O Y O O Y O O Ru Ru Ru Ru Ru Ru Ru Ru Ru Ru Ru Ru Ru Ru Ru Ru Ru Ru Ru Ru Ru Ru Ru Ru Ru Ru Ru Ru Ru Ru Ru Ru Ru Ru Ru Ru Ru Ru Ru Ru Ru Ru Ru Ru Ru Ru Ru Ru Ru Ru Ru Ru Ru Ru Ru Ru Ru Ru Ru Ru", "positions_A": "3.58 8.48 38.04; 0.95 3.49 37.90; 4.12 6.43 37.72; 0.20 0.92 36.96; 2.66 1.35 37.29; 1.45 8.65 37.20; 5.56 4.79 37.26; 1.27 2.16 37.05; 2.21 6.38 36.86; 4.43 0.38 36.47; 0.48 5.04 36.43; 7.56 7.35 36.45; 4.90 7.30 35.90; 5.37 2.34 35.95; 5.35 3.97 35.87; 1.21 2.80 35.51; 2.57 8.80 35.36; 6.39 7.76 35.38; 6.14 9.35 35.13; 6.74 4.24 34.99; 4.02 4.50 35.07; 3.20 6.59 34.49; 7.27 1.82 34.62; 1.39 5.39 34.35; 2.33 -0.10 33.88; 6.62 7.10 33.92; 2.43 3.39 33.77; 0.77 0.18 33.71; 3.23 1.24 33.74; 7.52 5.22 33.08; 2.85 8.27 32.94; 0.45 3.15 32.85; 6.33 1.32 32.62; 3.78 5.74 32.46; 7.05 8.75 32.40; 3.54 3.21 31.76; 5.97 4.30 31.72; 4.34 1.07 31.73; 0.21 6.89 31.64; 4.39 4.56 31.50; 5.22 8.62 31.16; 7.40 2.62 30.97; 3.39 7.44 30.86; 2.67 0.05 30.55; 7.91 0.16 30.45; 0.37 4.65 30.25; 0.25 6.27 30.13; 4.06 5.13 30.00; 5.49 1.69 29.89; 1.38 0.55 29.72; 1.25 2.17 29.58; 1.67 6.67 29.42; 6.93 6.79 29.28; 6.10 8.94 28.98; 2.18 4.19 28.91; 4.26 7.74 28.72; 5.18 2.26 28.38; 1.38 -0.08 28.21; 5.25 5.76 28.14; 3.61 2.52 28.13; 6.03 3.63 28.16; 2.42 7.63 27.49; 5.84 1.10 27.44; 3.24 5.51 27.26; 1.20 3.69 27.00; 6.56 8.11 26.86; 2.04 1.57 26.78; 6.38 5.56 26.17; 0.84 6.69 26.15; 7.13 3.42 26.17; 3.10 9.30 26.07; 7.21 6.94 25.93; 0.19 1.45 25.58; 2.25 5.02 25.35; 6.28 0.26 25.32; 5.45 2.41 25.01; 2.76 2.53 24.83; 3.20 7.05 24.71; 3.07 8.67 24.57; 6.87 7.50 24.42; 0.35 4.00 24.30; 4.20 2.93 24.14; 4.08 4.56 24.02; 4.48 9.05 23.82; 1.78 9.18 23.76; 1.04 1.76 23.42; 4.98 6.60 23.30; 7.17 0.57 23.16; 0.06 4.65 22.83; 4.27 2.32 22.63; 0.11 8.13 22.59; 6.45 4.94 22.56; 0.95 6.00 22.67; 5.37 0.46 21.89; 0.72 3.55 21.81; 6.06 7.89 21.67; 4.00 6.06 21.42; 1.53 0.89 21.31; 4.93 3.98 21.21; 1.30 7.86 20.69; 3.67 9.10 20.55; 1.98 5.70 20.62; 6.05 2.14 20.46; 2.07 9.25 20.39; 3.08 3.77 20.04; 5.05 7.41 19.68; 1.24 2.56 19.79; 0.39 4.65 19.08; 5.65 5.00 19.27; 6.24 -0.14 19.14; 6.12 1.47 18.98; 1.79 0.21 18.87; 3.03 6.30 18.77; 7.02 5.34 18.39; 7.02 6.96 18.43; 7.55 1.83 18.30; 4.89 2.00 18.06; 3.96 4.13 17.92; -0.07 8.85 17.62; 2.27 2.78 17.70; 3.01 7.06 17.31; 6.78 4.68 16.91; 3.25 0.74 17.22; 1.59 7.60 16.75; 4.05 8.28 17.60; 0.41 3.02 16.65; 3.65 5.81 16.47; 1.14 0.77 16.14; 1.20 2.68 6.00; 1.24 0.11 6.27; 2.54 1.62 7.99; 2.47 8.59 8.29; 1.22 0.49 10.06; 2.52 2.70 10.38; 2.45 8.94 12.16; 1.22 1.59 12.41; 2.51 3.11 14.12; 2.52 0.57 14.46; 7.77 7.45 6.00; 7.81 4.88 6.27; 1.16 6.39 7.99; 1.19 3.82 8.29; 7.79 5.28 10.06; 1.15 7.47 10.40; 1.20 4.19 12.12; 7.79 6.40 12.53; 1.15 7.81 14.30; 1.19 5.25 14.40; 3.85 2.68 6.00; 3.89 0.11 6.27; 5.19 1.62 7.99; 5.12 8.59 8.29; 3.87 0.49 10.07; 5.18 2.70 10.37; 5.10 8.92 12.17; 3.87 1.59 12.48; 5.17 3.12 14.15; 5.22 0.54 14.45; 2.47 7.45 6.00; 2.51 4.88 6.27; 3.81 6.39 7.99; 3.84 3.82 8.29; 2.50 5.28 10.05; 3.80 7.49 10.41; 3.85 4.17 12.10; 2.50 6.39 12.50; 3.80 7.91 14.17; 3.82 5.30 14.51; 6.50 2.68 6.00; 6.54 0.11 6.27; 7.84 1.62 7.99; 7.76 8.59 8.29; 6.53 0.49 10.05; 7.82 2.71 10.39; 7.76 8.93 12.19; 6.50 1.58 12.43; 7.81 3.07 14.00; 7.80 0.52 14.53; 5.12 7.45 6.00; 5.16 4.88 6.27; 6.46 6.39 7.99; 6.49 3.82 8.29; 5.15 5.28 10.07; 6.46 7.49 10.41; 6.46 4.19 12.14; 5.14 6.35 12.53; 6.42 7.85 14.22; 6.54 5.29 14.62"}, "run_times": ["structure search with the learned potential PET-MAD and D3 (188 atoms): 460 s on 16 vCPUs (Intel Xeon).", "r²SCAN+rVV10 relaxation of the stack in our DFT code (188 atoms): 582 s on 32 vCPUs (AMD EPYC).", "r²SCAN+rVV10 gating of the stack with frozen ions in our DFT code (188 atoms): 813 s on 32 vCPUs (AMD EPYC).", "r²SCAN+rVV10 gating of the stack with relaxed ions in our DFT code (188 atoms): 1,729 s on 60 vCPUs (AMD EPYC).", "r²SCAN+rVV10 dielectric response of the bulk crystal in our DFT code (32 atoms): 361 s on 16 vCPUs (AMD EPYC)."]}